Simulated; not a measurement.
{"material": "Pm-3m YMg(100) on I4₁md NbAs(001)", "family": "joints between two conductors", "design": {"substrate": "NbAs", "film": "YMg", "fit": 1}, "method": "One abrupt interface between two stoichiometric slabs in vacuum, at 0 K, with the film strained to the substrate. Indices are on the axes of each space group's standard setting. Each crystal was relaxed beforehand in r²SCAN+rVV10 in VASP. The learned potential PET-MAD ranked its faces and endings, and with D3 chose the arrangement, and but for magnetic metals and some other magnets set the film's thinning and inner displacements and each slab's far face, which DFT holds as they are. On earlier builds of our DFT code (PAW, 480 eV, dipole correction), r²SCAN+rVV10 first relaxed up to 6 Å on each side of the interface, and the same atoms of each slab alone, for up to three pairs of endings. The reported pair is the one that then had the highest work of separation less the cost of its two cuts, which is the potential's less what the bare slabs gain in DFT. The (001) of NbAs is cut with its metal outermost. Wherever its bare slab's outer plane isn't yet wholly of As, the method starts that slab again with its outer bilayer slid and turned over, so that each Nb lies over an atom of As in the next bilayer, and each As over one of Nb. The film is then joined to the substrate again. PET-MAD, with D3, tries 48 placings of the two relaxed slabs as rigid bodies, and r²SCAN+rVV10 relaxes the best. That cell ends 1.17 J/m² below the first, so it's reported, and its positions from the learned potential are that placing's. In the reported joined cell, NbAs's outer plane is wholly of As. The other bare slab is the search's own, and may not be its lowest.", "check_against_measurements": {"summary": "The works were compared with published values for 30 pairs. The 6 pairs of solid elements, whose values rest on estimated surface energies, were 0.27 J/m² off (root mean square), but the 24 of a metal on a carbide, nitride or boride, mostly measured as liquid drops and then raised by 28% (the median by which the solid metals' calculated surface energies exceed their liquids' measured surface tensions), were 1.3 J/m² too high on average, and their differences hardly beat predicting none (1.15 against 1.26 J/m²). The work functions of 41 faces, nearly all of elements, were 0.31 eV off, and 0.11 eV too low on average. Works between other compounds, and the distance, are unchecked. About a fifth of the library was added after this comparison: most of its magnets, ordered alloys and semimetals, every crystal of over 24 atoms, and those with Pr, Nd or a noble gas.", "properties": {"work of separation": {"bar": "missed, with an error in a change of 1.18 J/m², against a bar of 0.45 and 1.44 for predicting no change", "least_change_taken_as_resolved": "1.45 J/m²"}, "contact potential": {"bar": "missed, with an error in a change of 0.41 eV, against a bar of 0.30 and 0.82 for predicting no change", "least_change_taken_as_resolved": "0.45 eV"}}}, "warnings": ["Nothing tests how far the two crystals would react in time, or whether this interface could be grown. Other faces, endings or oxygen contents can give very different values."], "caution": "Some of these results are doubtful; see the notes after them.", "substrate": {"formula": "NbAs", "space_group": "I4_1md", "lattice_lengths_A": [3.454, 3.454, 11.718], "face": "(001)", "cells_in_the_ending": 1, "outer_planes_before_relaxing": "Nb, As at 1.0 Å, Nb at 2.9 Å", "on_the_relaxed_bare_face": "each element's outermost atom lies at a depth of 0.0 Å for As and 1.0 Å for Nb", "bare_work_function_eV": 4.43}, "film": {"formula": "YMg", "space_group": "Pm-3m", "lattice_lengths_A": [3.802, 3.802, 3.802], "face": "(100)", "cells_in_the_ending": 1, "outer_planes_before_relaxing": "Y, Mg at 1.9 Å", "on_the_relaxed_bare_face": "each element's outermost atom lies at a depth of 0.0 Å for Y and 1.8 Å for Mg", "note": "The lattice lengths are the unstrained crystal's, and the bare levels the strained film's.", "bare_work_function_eV": 3.01}, "fit": "4 cells of YMg(100) on 5 of NbAs(001), with [001] along [2-10], in 59.6 Å² and 72 atoms; the film is strained by +1.5% and +1.5% in the plane and −1.7% along its normal", "values": {"work_of_separation_J_per_m2": 2.44, "shortest_distance_across_A": 2.74, "contact_potential_eV": -1.41}, "standard_errors": {}, "definitions": {"work_of_separation_J_per_m2": "The energy to part the interface into two relaxed slabs, with the film still strained.", "shortest_distance_across_A": "The shortest distance between an atom of the substrate and one of the film.", "contact_potential_eV": "The film's work function less the substrate's, on the bare faces that join."}, "search": ["the learned potential PET-MAD, with D3's dispersion, relaxed 32 placings of 2 pairs of endings, and has a work of separation of 3.25 J/m² for the first joined cell, against its own bare slabs", "NbAs ends, before relaxing and in one cell of its face, in Nb, As at 1.0 Å, Nb at 2.9 Å", "YMg ends, before relaxing and in one cell of its face, in Y, Mg at 1.9 Å"], "other_endings": ["ranked 0.42 J/m² behind, before the first pair was started again, was the pair with YMg ending in Mg, Y at 1.9 Å", "only the first pair of endings was started again, so the others' values aren't given"], "bonding": "shortest distance across 2.74 Å (Y–As, the film's atom first); contacts within 1.17 times their covalent radii and 0.7 Å of both atoms' shortest: Y–As 20.1 per nm² at 2.74–3.24 Å, Y–Nb 6.7 per nm² at 3.16–3.20 Å", "structure": {"cell_A": [[3.454, 6.907, 0.0], [-6.907, 3.454, 0.0], [0.0, 0.0, 38.4]], "symbols": "As Nb As Nb As Nb As Nb As Nb As Nb As Nb As Nb As Nb As Nb As Nb As Nb As Nb As Nb As Nb As Nb As Nb As Nb As Nb As Nb Mg Y Mg Y Mg Y Mg Y Mg Y Mg Y Mg Y Mg Y Mg Y Mg Y Mg Y Mg Y Mg Y Mg Y Mg Y Mg Y", "substrate_atoms": 40, "positions_from_the_learned_potential_A": [[-1.73, 5.17, 6.71], [-3.45, 3.45, 7.63], [-3.45, 5.17, 9.63], [-1.73, 3.45, 10.6], [-3.45, 3.45, 12.54], [-1.73, 5.18, 13.48], [-5.18, 5.18, 16.29], [0.0, 3.45, 15.29], [-1.73, 8.63, 6.71], [-3.45, 6.9, 7.63], [-3.45, 8.63, 9.63], [-1.73, 6.9, 10.6], [-3.45, 6.9, 12.54], [-1.73, 8.63, 13.48], [-1.73, 5.18, 16.29], [0.0, 6.9, 15.29], [-5.18, 5.17, 6.71], [-3.45, 10.35, 7.63], [0.0, 1.72, 9.63], [-5.18, 3.45, 10.6], [-3.45, 10.36, 12.54], [-5.18, 5.18, 13.48], [1.73, 5.18, 16.29], [-3.45, 10.36, 15.29], [1.72, 5.17, 6.71], [0.0, 3.45, 7.63], [0.0, 5.17, 9.63], [-5.18, 6.9, 10.6], [0.0, 3.45, 12.54], [1.73, 5.18, 13.48], [-1.73, 8.63, 16.29], [-3.45, 6.9, 15.29], [-1.73, 1.72, 6.71], [0.0, 6.9, 7.63], [0.0, 8.63, 9.63], [1.73, 6.9, 10.6], [0.0, 6.9, 12.54], [-1.73, 1.72, 13.48], [-1.73, 1.72, 16.29], [-3.45, 3.45, 15.29], [1.64, 7.03, 31.69], [-0.95, 6.17, 29.79], [1.64, 7.03, 27.92], [-0.95, 6.17, 26.08], [1.64, 7.04, 24.21], [-0.95, 6.17, 22.35], [1.65, 7.04, 20.5], [-0.94, 6.17, 18.71], [-0.08, 3.58, 31.69], [-2.68, 2.72, 29.79], [-0.08, 3.58, 27.92], [-2.68, 2.72, 26.08], [-0.09, 3.58, 24.21], [-2.68, 2.72, 22.36], [-0.09, 3.58, 20.49], [-2.68, 2.71, 18.71], [-1.81, 8.76, 31.69], [-4.4, 7.9, 29.79], [-1.81, 8.76, 27.92], [-4.4, 7.9, 26.08], [-1.81, 8.76, 24.21], [-4.41, 7.9, 22.35], [-1.81, 8.77, 20.5], [-4.4, 7.9, 18.71], [-3.54, 5.3, 31.69], [-6.13, 4.44, 29.79], [-3.54, 5.31, 27.92], [-6.13, 4.44, 26.08], [-3.54, 5.31, 24.21], [-6.13, 4.45, 22.35], [-3.53, 5.31, 20.49], [-6.13, 4.44, 18.71]], "relaxed_positions_A": [[-1.73, 5.17, 6.71], [-3.45, 3.45, 7.63], [-3.45, 5.17, 9.63], [-1.73, 3.45, 10.6], [-3.45, 3.47, 12.54], [-1.73, 5.17, 13.49], [-5.02, 5.25, 16.31], [-0.0, 3.45, 15.37], [-1.73, 8.63, 6.71], [-3.45, 6.9, 7.63], [-3.45, 8.63, 9.63], [-1.73, 6.9, 10.6], [-3.46, 6.89, 12.54], [-1.73, 8.63, 13.47], [-1.87, 5.12, 16.27], [-0.12, 6.98, 15.26], [-5.18, 5.17, 6.71], [-3.45, 10.35, 7.63], [0.0, 1.72, 9.63], [-5.18, 3.45, 10.6], [-3.46, 10.36, 12.54], [-5.18, 5.18, 13.5], [1.63, 5.34, 16.29], [-3.35, 10.32, 15.27], [1.72, 5.17, 6.71], [0.0, 3.45, 7.63], [0.0, 5.17, 9.63], [-5.18, 6.9, 10.6], [0.0, 3.45, 12.57], [1.72, 5.18, 13.5], [-1.75, 8.65, 16.8], [-3.42, 7.05, 15.26], [-1.73, 1.72, 6.71], [0.0, 6.9, 7.63], [0.0, 8.63, 9.63], [1.73, 6.9, 10.6], [0.01, 6.91, 12.54], [-1.72, 1.73, 13.5], [-1.66, 1.6, 16.31], [-3.5, 3.34, 15.24], [1.68, 6.96, 31.51], [-0.91, 6.1, 29.61], [1.68, 6.96, 27.73], [-0.91, 6.1, 25.9], [1.68, 6.97, 24.03], [-0.94, 6.09, 22.18], [1.67, 6.98, 20.5], [-0.42, 6.22, 18.33], [-0.04, 3.51, 31.51], [-2.64, 2.65, 29.61], [-0.04, 3.51, 27.73], [-2.64, 2.65, 25.9], [-0.05, 3.51, 24.03], [-2.62, 2.62, 22.18], [-0.05, 3.51, 20.31], [-2.77, 3.13, 18.32], [-1.77, 8.69, 31.51], [-4.36, 7.83, 29.61], [-1.77, 8.69, 27.73], [-4.36, 7.83, 25.9], [-1.77, 8.69, 24.03], [-4.37, 7.86, 22.17], [-1.76, 8.69, 20.32], [-4.2, 7.34, 18.35], [-3.5, 5.24, 31.51], [-6.09, 4.37, 29.61], [-3.5, 5.24, 27.73], [-6.09, 4.38, 25.9], [-3.5, 5.24, 24.03], [-6.06, 4.39, 22.18], [-3.5, 5.22, 20.5], [-6.56, 4.24, 18.36]], "largest_force_eV_per_A": 0.051}, "notes_on_the_results": {"warnings": ["The joined cell has rearranged, moving an atom of Nb in NbAs by 2.2 Å, and another search could end elsewhere.", "Alone, the slab of NbAs has rearranged, moving an atom of Nb by 2.1 Å, much as in the joined cell. Its bare levels are that slab's, and the work is measured against it.", "The new slab is one more start, and not a search of the face's reconstructions, and the second joined cell is one more placing. A lower joined cell would have a higher work, and could have another line-up and dipole. The comparison with measurements had each search's own bare slabs and joined cell, so it doesn't test a work that is found this way.", "The pairs of endings were ranked before this one was started again, and another could come first if it were too. The standard errors don't allow for that, or for a tie between endings."]}, "run_times": ["structure search with the learned potential PET-MAD and D3 (72 atoms): 133 s on 16 vCPUs (Intel Xeon).", "r²SCAN+rVV10 relaxation of a slab in our DFT code, 5 runs (32 to 72 atoms): 25 to 135 s each on 16 vCPUs (AMD EPYC, Intel Xeon).", "r²SCAN+rVV10 single point of a slab in our DFT code, 5 runs (32 to 72 atoms): 27 to 150 s each on 16 vCPUs (AMD EPYC, Intel Xeon).", "r²SCAN+rVV10 single point of a slab in our DFT code, 5 runs (32 to 72 atoms): 25 to 139 s each on 8 vCPUs (AMD EPYC).", "r²SCAN+rVV10 relaxation of a slab in our DFT code, 2 runs (40 to 72 atoms): 60 to 122 s each on 8 vCPUs (AMD EPYC).", "search of a film's placings with the learned potential PET-MAD and D3 (72 atoms): 54 s on 16 vCPUs (AMD EPYC)."]}